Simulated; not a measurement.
{"formula": "Al4GeS7", "space_group": "Pmn2_1", "property": "effective masses", "method": {"name": "r²SCAN without spin–orbit coupling or phonons, as the bare bands' conductivity masses, averaged over each edge's carriers at 300 K", "program": "The DFT code and BoltzTraP2 26.3.1", "known_error": "We have no test on bands as narrow as its holes', whose masses depend strongly on the functional, and whose real carriers often hop as small polarons, while in our tests the electrons' masses of 12 semiconductors were 8% off HSE06's."}, "notes": ["A carrier's mass is the harmonic mean over directions.", "The distance to the next band is the least at one k-point, among the states within 0.1 eV of the edge.", "Coordinates of k are in the reciprocal axes of the conventional cell.", "The remaining notes are on the crystal's structure and ground state.", "The gap in r²SCAN is typically 20 to 30% too narrow, by our tests."], "structure": {"cell": {"a": 15.062, "b": 6.283, "c": 6.061}, "sites": [["Al", "4b", 0.1219, 0.1763, 0], ["Al", "4b", 0.2497, 0.3281, 0.4698], ["Ge", "2a", 0, 0.6766, 0.6667], ["S", "2a", 0, 0.324, 0.8476], ["S", "4b", 0.1165, 0.825, 0.9052], ["S", "4b", 0.1253, 0.1848, 0.3623], ["S", "4b", 0.2456, 0.3288, 0.8528]], "relaxed_in": "r²SCAN", "starting_structure": "a calculated one from the Alexandria database"}, "values": {"electron_mass_mₑ": 0.93, "electron_masses_by_direction_mₑ": {"along b": 0.54, "along a": 1.4, "along c": 1.5}, "electron_density_of_states_mass_mₑ": 1.4, "effective_density_of_conduction_states_at_300_K_per_cm3": 4e+19, "conduction_bottom_at": "zone-boundary point k = (0, 0.5, 0)", "distance_to_the_next_conduction_band_eV": 0.0, "hole_mass_mₑ": 3.7, "hole_masses_by_direction_mₑ": {"along c": 1.8, "along a": 6.2, "along b": 10}, "hole_density_of_states_mass_mₑ": 8.5, "effective_density_of_valence_states_at_300_K_per_cm3": 6.3e+20, "valence_top_at": "near k = (0.42, 0.23, 0.43)", "distance_to_the_next_valence_band_eV": 0.0}, "ground_state": {"method": "r²SCAN", "program": "dft", "energy_above_hull_meV_per_atom": 56, "magnetic_order": "none"}, "run_times": {"this_property": ["r²SCAN single point with band energies, 6 runs (24 atoms, 18 k-points): from 16 s (bands at 27 k-points) to 89 s (bands at 320 k-points) on 16 vCPUs (AMD EPYC), summing to 5.5 min.", "r²SCAN single point with band energies (24 atoms, 18 k-points, bands at 1 k-point): 16 s on 4 vCPUs (AMD EPYC).", "BoltzTraP2, band interpolation and Boltzmann transport (24 atoms, 11 bands, 580 irreducible k-points): 12 s on 4 vCPUs (Intel Xeon).", "Together these used 90 vCPU-minutes."]}}